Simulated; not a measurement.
{"formula": "TaCo2B", "space_group": "P2_1/c", "property": "vacancy", "of": {"defect": "B vacancy", "charge": 0}, "method": {"name": "r²SCAN supercell, relaxed in a fixed cell", "program": "dft", "known_error": "In 25 pure metals the vacancy's energy was 0.3 eV from the measured one on average and up to 1.1 eV off; no alloy or metallic compound was checked, and of magnetic compounds only two oxides, whose O vacancies were 0.3 and 0.9 eV too high."}, "notes": ["It is in an antiferromagnetic supercell of 64 atoms that repeats every 8.9 Å.", "In the compound the chemical potential of B is at most its element's, and wherever it is lower, the vacancy costs less by as much.", "The values leave out spin–orbit coupling.", "The remaining notes are on the crystal's structure and ground state.", "r²SCAN puts the magnetic metals Cr, Fe and Co too low in energy beside many of their compounds, so one that has been made can seem unstable, most of all where that element is among its competing phases.", "r²SCAN can give a metal moments that are too large, or that the real one lacks, and can choose the wrong order."], "structure": {"cell": {"a": 4.576, "b": 6.387, "c": 6.232, "beta": 110.31}, "sites": [["Ta", "4e", 0.1165, 0.2328, 0.0286], ["Co", "4e", 0.2843, 0.556, 0.8464], ["Co", "4e", 0.3038, 0.5555, 0.3009], ["B", "4e", 0.4505, 0.7247, 0.6145]], "relaxed_in": "r²SCAN", "starting_structure": "a calculated one from the Materials Cloud three-dimensional crystals database, as copied in the data set Massive Atomic Diversity"}, "values": {"formation_energy_with_its_atom_put_in_its_element_eV": 2.45, "the_same_with_no_atom_moved_eV": 2.56, "element_as": "α-rhombohedral B (space group R-3m)", "change_of_net_moment_muB": 0.2}, "ground_state": {"method": "r²SCAN", "program": "dft", "energy_above_hull_meV_per_atom": 27, "magnetic_order": "antiferromagnetic"}, "notes_on_the_results": {"notes": ["A magnetic order or a slight distortion makes its B atoms unlike, and this is the cheapest that was calculated.", "Relaxing moves the nearest atoms: 6 Co by between 0.08 Å inwards and 0.04 Å outwards; 3 Ta by 0.04 Å inwards.", "A learned potential (PET-OMat) gave DFT its first guesses, and found no other low minimum by pushing the atoms around this vacancy. Also relaxed: another B, 0.01 eV higher (its largest move is Co's 0.06 Å)."]}, "run_times": {"this_property": ["The learned potential PET-OMat, relaxations of a supercell with a vacancy (63 atoms, 2 defect positions): 22 s on 16 vCPUs (AMD EPYC).", "r²SCAN relaxation in a fixed cell, 3 runs (3×3×3 k-mesh, spin-polarised): from 73 s (64 atoms, 4 steps) to 4.9 min (63 atoms, 5 steps) on 16 vCPUs, summing to 7.7 min.", "r²SCAN single point, 6 runs (spin-polarised): from 23 s (32 atoms, 54 k-points) to 26 min (63 atoms, 240 k-points) on 16 vCPUs, summing to 45 min.", "Together these used 14 vCPU-hours.", "Its runs, timed or not, include those on the perfect crystal, but not any shared ones behind its element's energy."]}}